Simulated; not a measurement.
{"series": "S on O's site in different crystals, at a charge of 0, as a scatterer of heat", "what_changes": "the host, in order of its own conductivity", "about": "These values are gathered from the members' own records, and the series may have further members that aren't given here. A pair of members is compared in the methods that have both. The methods disagree on it if two put it in opposite orders, each by more than any stated margin, and it's otherwise too close to tell if one is within that margin. Signs are counted likewise. A percentage is null where the mean size is within the margin. Agreement between methods doesn't show that they're right.", "quantities": [{"quantity": "the thermal resistivity that 1e20 defects per cm³ add at 300 K, in m K/kW", "methods_and_checks": ["Each value is from VASP's force constants in that method, our T-matrix for one defect, and phono3py's Boltzmann equation, with our own sum over the three lowest branches. HSE06 and PBEsol take part of their force constants from r²SCAN, so the three aren't independent. Scattering by free carriers is left out, and for dopants that give them the measured added resistivity is typically four times r²SCAN's. For other impurities r²SCAN's is typically off by a factor of 1.6, either way. Both missed our pass mark of 1.5. Defects nearly always lower the conductivity, so the tally of signs says little here."], "members": [{"member": "In2O3", "r²SCAN": 8.81, "HSE06": 8.54, "PBEsol": 9.47}, {"member": "monoclinic HfO2", "note": "It's at 4e (0.4295, 0.1655, 0.6568). In r²SCAN the guest has moved 0.7 Å off the site of the O that it replaces, so it isn't a plain substitution.", "r²SCAN": 13.6, "HSE06": 14.1, "PBEsol": 12.6}, {"member": "α-Ga2O3", "r²SCAN": 7.1, "HSE06": 7.85, "PBEsol": 7.22}, {"member": "β-Ga2O3", "note": "It's at 4i (0.1647, 0, 0.6094).", "r²SCAN": 3.93, "HSE06": 4.29, "PBEsol": 4.15}, {"member": "ordered InGaZnO4", "note": "It's at 3a (0, 0, 0.3548).", "r²SCAN": 5.37, "HSE06": 5.51, "PBEsol": 5.69}, {"member": "Al2O3", "r²SCAN": 4.5, "HSE06": 4.56, "PBEsol": 4.69}, {"member": "ZnO", "r²SCAN": 5.18, "HSE06": 4.63, "PBEsol": 5.48}, {"member": "SnO2", "r²SCAN": 6.44, "HSE06": 6.19, "PBEsol": 7.49}, {"member": "MgO", "r²SCAN": 5.75, "HSE06": 5.61, "PBEsol": 6.12}, {"member": "rutile GeO2", "r²SCAN": 5.31, "HSE06": 5.11, "PBEsol": 5.46}, {"member": "BeO", "r²SCAN": 1.96, "HSE06": 1.9, "PBEsol": 1.9}], "agreement": {"all methods": {"on_each_member's_sign": {"agree": 11, "disagree": 0}, "on_each_pair's_order": {"agree": 53, "disagree": 2}}, "HSE06 against r²SCAN": {"on_each_member's_sign": {"agree": 11, "disagree": 0}, "on_each_pair's_order": {"agree": 55, "disagree": 0}, "mean_difference": 0.0309, "mean_absolute_difference_as_percent_of_the_mean_size": 4.8, "mean_absolute_difference_in_changes_between_members_as_percent_of_their_mean_size": 13.9}, "PBEsol against r²SCAN": {"on_each_member's_sign": {"agree": 11, "disagree": 0}, "on_each_pair's_order": {"agree": 53, "disagree": 2}, "mean_difference": 0.211, "mean_absolute_difference_as_percent_of_the_mean_size": 6.5, "mean_absolute_difference_in_changes_between_members_as_percent_of_their_mean_size": 16.2}}}, {"quantity": "the fall in the conductivity, as a mean over directions, at 300 K with 1e20 defects per cm³, in per cent", "methods_and_checks": ["Each value is from VASP's force constants in that method, our T-matrix for one defect, and phono3py's Boltzmann equation, with our own sum over the three lowest branches. HSE06 and PBEsol take part of their force constants from r²SCAN, so the three aren't independent. Scattering by free carriers is left out, and for dopants that give them the measured added resistivity is typically four times r²SCAN's. For other impurities r²SCAN's is typically off by a factor of 1.6, either way. Both missed our pass mark of 1.5. Defects nearly always lower the conductivity, so the tally of signs says little here."], "members": [{"member": "In2O3", "r²SCAN": 10.2, "HSE06": 9.5, "PBEsol": 10.4}, {"member": "monoclinic HfO2", "note": "It's at 4e (0.4295, 0.1655, 0.6568). In r²SCAN the guest has moved 0.7 Å off the site of the O that it replaces, so it isn't a plain substitution.", "r²SCAN": 15.1, "HSE06": 15.5, "PBEsol": 14.3}, {"member": "α-Ga2O3", "r²SCAN": 10.3, "HSE06": 10.3, "PBEsol": 9.8}, {"member": "β-Ga2O3", "note": "It's at 4i (0.1647, 0, 0.6094).", "r²SCAN": 7.0, "HSE06": 6.6, "PBEsol": 6.7}, {"member": "ordered InGaZnO4", "note": "It's at 3a (0, 0, 0.3548).", "r²SCAN": 11.7, "HSE06": 12.3, "PBEsol": 11.7}, {"member": "Al2O3", "r²SCAN": 14.9, "HSE06": 14.3, "PBEsol": 14.4}, {"member": "ZnO", "r²SCAN": 19.1, "HSE06": 19.3, "PBEsol": 19.4}, {"member": "SnO2", "r²SCAN": 23.4, "HSE06": 22.9, "PBEsol": 22.4}, {"member": "MgO", "r²SCAN": 22.4, "HSE06": 22.3, "PBEsol": 23.6}, {"member": "rutile GeO2", "r²SCAN": 22.0, "HSE06": 20.9, "PBEsol": 19.7}, {"member": "BeO", "r²SCAN": 40.5, "HSE06": 41.8, "PBEsol": 41.0}], "agreement": {"margin": 1.0, "all methods": {"on_each_member's_sign": {"agree": 11, "disagree": 0}, "on_each_pair's_order": {"agree": 50, "disagree": 0, "too_close_to_tell": 5}}, "HSE06 against r²SCAN": {"on_each_member's_sign": {"agree": 11, "disagree": 0}, "on_each_pair's_order": {"agree": 51, "disagree": 0, "too_close_to_tell": 4}, "mean_difference": -0.0818, "mean_absolute_difference_as_percent_of_the_mean_size": 3.0, "mean_absolute_difference_in_changes_between_members_as_percent_of_their_mean_size": 7.8}, "PBEsol against r²SCAN": {"on_each_member's_sign": {"agree": 11, "disagree": 0}, "on_each_pair's_order": {"agree": 50, "disagree": 0, "too_close_to_tell": 5}, "mean_difference": -0.291, "mean_absolute_difference_as_percent_of_the_mean_size": 3.9, "mean_absolute_difference_in_changes_between_members_as_percent_of_their_mean_size": 10.2}}}, {"quantity": "the guest's mean stiffness against being moved alone, as a change in per cent from that of the atom that it replaces", "methods_and_checks": ["Each value is from VASP's force constants in that method, our T-matrix for one defect, and phono3py's Boltzmann equation, with our own sum over the three lowest branches. HSE06 and PBEsol take part of their force constants from r²SCAN, so the three aren't independent. Scattering by free carriers is left out, and for dopants that give them the measured added resistivity is typically four times r²SCAN's. For other impurities r²SCAN's is typically off by a factor of 1.6, either way. Both missed our pass mark of 1.5."], "members": [{"member": "In2O3", "r²SCAN": 22.0, "HSE06": 22.0, "PBEsol": 21.0}, {"member": "monoclinic HfO2", "note": "It's at 4e (0.4295, 0.1655, 0.6568). In r²SCAN the guest has moved 0.7 Å off the site of the O that it replaces, so it isn't a plain substitution.", "r²SCAN": 10.0, "HSE06": 8.0, "PBEsol": 7.0}, {"member": "α-Ga2O3", "r²SCAN": 37.0, "HSE06": 37.0, "PBEsol": 38.0}, {"member": "β-Ga2O3", "note": "It's at 4i (0.1647, 0, 0.6094).", "r²SCAN": -1.0, "HSE06": -1.0, "PBEsol": 0.0}, {"member": "ordered InGaZnO4", "note": "It's at 3a (0, 0, 0.3548).", "r²SCAN": 6.0, "HSE06": 5.0, "PBEsol": 6.0}, {"member": "Al2O3", "r²SCAN": 45.0, "HSE06": 43.0, "PBEsol": 44.0}, {"member": "ZnO", "r²SCAN": 4.0, "HSE06": 3.0, "PBEsol": 5.0}, {"member": "SnO2", "r²SCAN": 20.0, "HSE06": 20.0, "PBEsol": 17.0}, {"member": "MgO", "r²SCAN": 70.0, "HSE06": 62.0, "PBEsol": 65.0}, {"member": "rutile GeO2", "r²SCAN": 29.0, "HSE06": 29.0, "PBEsol": 27.0}, {"member": "BeO", "r²SCAN": 28.0, "HSE06": 25.0, "PBEsol": 24.0}], "agreement": {"margin": 2.0, "all methods": {"on_each_member's_sign": {"agree": 10, "disagree": 0, "too_close_to_tell": 1}, "on_each_pair's_order": {"agree": 50, "disagree": 0, "too_close_to_tell": 5}}, "HSE06 against r²SCAN": {"on_each_member's_sign": {"agree": 10, "disagree": 0, "too_close_to_tell": 1}, "on_each_pair's_order": {"agree": 52, "disagree": 0, "too_close_to_tell": 3}, "mean_difference": -1.55, "mean_absolute_difference_as_percent_of_the_mean_size": 6.2, "mean_absolute_difference_in_changes_between_members_as_percent_of_their_mean_size": 9.6}, "PBEsol against r²SCAN": {"on_each_member's_sign": {"agree": 10, "disagree": 0, "too_close_to_tell": 1}, "on_each_pair's_order": {"agree": 50, "disagree": 0, "too_close_to_tell": 5}, "mean_difference": -1.45, "mean_absolute_difference_as_percent_of_the_mean_size": 8.1, "mean_absolute_difference_in_changes_between_members_as_percent_of_their_mean_size": 10.5}}}]}